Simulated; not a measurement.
{"fragment": "Al(CH3)I2", "formula": "AlCH3I2", "face": "γ-TiAl(110)", "about": "Part of a network of reactions for the thermal atomic layer deposition of TiAl on itself. The slab was cut from the crystal at rev-vdW-DF2's lattice (a = 2.808, c = 4.064 Å), and is 8.4 Å thick, with its lowest 57% of atoms held and Al outermost. Its indices are those of the usual four-atom cell, whose a is √2 times that one. In rev-vdW-DF2 it had the lowest surface energy, by only 1 to 3%, of 8 endings of 5 low-index faces that aren't polar, each in its smallest cell, at chemical potentials midway between those of the film's equilibria with its two neighbouring solids. In rev-vdW-DF2's tests of this slab with Cl, CO and an adatom, a finer k-mesh than the energies' moved an energy of adsorption by up to 0.02 eV (1.3%), a wider cell (where the site was the same) by 0.02 eV (1.4%), and more held layers by 0.09 eV (6.0%), where the percentages are of those energies' mean size. The film is taken to be this form of the crystal, though it may grow in another, or be amorphous. The clean slab has no moment in rev-vdW-DF2, but r²SCAN+rVV10 has a magnetic state that is 5 meV an atom lower, which isn't used.", "method": "Plane-wave PAW DFT. rev-vdW-DF2 made the structures and vibrations, from starts that learned potentials proposed, and r²SCAN+rVV10, optB88-vdW and RPBE are single points on those structures. optB88-vdW is close kin to rev-vdW-DF2, so their agreement shows little, and RPBE has no dispersion, so it binds large fragments too weakly. A star marks what is adsorbed. Each fragment is alone in its cell on a clean face, where a film that grows is crowded and rough. Energies are electronic, with no zero-point energy unless they say so. The slab is Al48Ti36, with its lowest 48 atoms held, in a cell of 1.37 nm² by 25 Å, with a dipole correction. Its k-mesh is 2×2 shifted for structures and 3×3 for energies, which are extrapolated from a Gaussian smearing of 0.2 eV. Each energy had a search for lower electronic states. rev-vdW-DF2's also tested for a magnet, and the other methods have spin only where it found one. Free molecules and solids were relaxed in rev-vdW-DF2 too, in cells and meshes of their own, and each method has one cutoff for them and the slab. Atoms count as bonded within 1.22 times the sum of their covalent radii plus 0.1 Å, and hollows of different stacking aren't told apart. Wavenumbers are with the slab held still, so by the reduced mass the stretch of a bond to one of its atoms is too low, by up to about half where that atom is much the lighter.", "search": "The learned potential PET-MAD relaxed 112 starts, which were made by docking it at random sites. It then tried 64 changes to the lowest. Another learned potential relaxed 144 more starts. DFT relaxed 5 of the proposed structures.", "known_errors": ["Against 9 binding energies of H, O and small molecules on Ru, Rh and Ir, derived from measurements, the mean absolute error was 0.33 eV (29% of the mean size) in rev-vdW-DF2, 0.49 (43%) in r²SCAN+rVV10, 0.33 (29%) in optB88-vdW and 0.29 (25%) in RPBE. In rev-vdW-DF2, all of them were too strong. RPBE's error is mostly that of NH₃ and two alkanes, which it binds too weakly or not at all. In rev-vdW-DF2, 7 differences between them of over 0.2 eV (0.61 on average) were 25% off, and 100% had the right sign. So rev-vdW-DF2 missed our pass mark (0.2 eV and 25%, with differences under 50% off and 85% right in sign). Trends between faces are barely tested. No measured case had a halogen, a precursor or a large ligand, or was on Mo or a compound.", "In all 26 whole reactions that were checked against tabulated enthalpies (of metal halides, carbonyls and RuO₄), all four methods put the way from the gaseous precursor to the film too far uphill, by a mean 1.6 to 1.9 eV a molecule (47% to 57% of the mean size). Their spread doesn't show this error, and how it's shared among the steps is unknown.", "A random 75 early fragments were searched again, about three times as hard and from another seed. In rev-vdW-DF2 that found a state over 0.1 eV lower (3% of a mean formation energy) in 6 of them, by at most 0.8 eV. The larger ones among them had had about 50 to 65 starts on PET-MAD, where later ones have 112."], "first_starts_that_became_something_else_on_PET-MAD": {"Al(CH3)I* + I*": 54, "Al(CH3)* + 2 I*": 3}, "adsorption_energy_eV": {"reaction": "Al(CH3)I2(g) → Al(CH3)I2*", "rev-vdW-DF2": -1.91, "r²SCAN+rVV10": -2.03, "optB88-vdW": -1.9, "RPBE": -1.0, "range": "1.03 eV, 60% of their mean size (0.13 eV without RPBE)", "signs": "agree"}, "formation_energy_eV": {"reaction": "Al(solid) + CH4(g) + 2 HI(g) → Al(CH3)I2* + 1.5 H2(g)", "rev-vdW-DF2": -3.2, "r²SCAN+rVV10": -3.35, "optB88-vdW": -3.42, "RPBE": -2.24, "range": "1.18 eV, 39% of their mean size (0.22 eV without RPBE)", "signs": "agree"}, "desorption": {"about": "Whole, by detailed balance with an ideal gas, assuming that every collision sticks with no barrier, on 15 sites a nm². It may react sooner. The adsorbate's atoms vibrate harmonically on a rigid slab, with imaginary modes and those under 50 cm⁻¹ raised to that, which understates the entropy of what is loosely bound.", "°C": [200, 300, 400], "rev-vdW-DF2_zero_point_change_on_adsorbing_eV": 0.0, "free_energy_of_adsorption_at_10_Pa_eV": {"rev-vdW-DF2": [-0.54, -0.27, 0.0], "r²SCAN+rVV10": [-0.66, -0.38, -0.11], "optB88-vdW": [-0.54, -0.26, 0.01], "RPBE": [0.36, 0.64, 0.91]}, "log10_rate_constant_per_s": {"rev-vdW-DF2": [-2.1, 1.3, 3.6], "r²SCAN+rVV10": [-3.3, 0.2, 2.7], "optB88-vdW": [-2.0, 1.3, 3.7], "RPBE": [7.6, 9.2, 10.4], "range": [10.9, 9.0, 7.7], "range_without_RPBE": [1.3, 1.1, 1.0]}}, "in_rev-vdW-DF2": {"bonded": "Al to 4 Al and 1 Ti; I to 1 Al (×2)", "bonds_to_the_slab_Å": {"Al1–Ti(s)": [2.76], "Al1–Al(s)": [2.92, 2.92, 2.98, 2.98], "I6–Al(s)": [2.71], "I7–Al(s)": [2.71]}, "own_bonds_Å": {"Al1–C2": 1.98, "C2–H3": 1.1, "C2–H4": 1.1, "C2–H5": 1.1, "Al1–I6": 2.93, "Al1–I7": 2.93}, "bader_charge_e": -1.03, "bader_charges_e": {"Al1": 1.12, "C2": -0.69, "H3": -0.01, "H4": -0.01, "H5": 0.01, "I6": -0.72, "I7": -0.72}, "work_function_eV": {"clean": 4.29, "with_it": 4.76}, "d_band_centre_of_the_bonded_atoms_when_clean_eV": 1.13, "largest_move_of_a_slab_atom_Å": 0.18, "wavenumbers_cm-1": "12 25 30 53 85 91 100 137 144 157 186 190 594 635 662 1164 1379 1383 2911 2981 3019", "structure_Å": "Al1 0.00 0.00 1.56; C2 -0.01 1.40 2.97; H3 -0.91 2.03 2.88; H4 0.87 2.06 2.87; H5 0.00 0.95 3.97; I6 2.10 -1.58 2.86; I7 -2.09 -1.59 2.86; Ti(s) 0.00 -0.03 -1.20; Al(s) -2.12 -1.43 0.15; Al(s) 2.13 -1.43 0.16; Al(s) -2.09 1.39 -0.03; Al(s) 2.09 1.39 -0.03"}, "doubts": ["Some of these results are doubtful; see the notes after them."], "notes_on_the_results": {"doubts": ["In DFT 2 of its 5 starts didn't stay whole, and the lowest of those became Al(CH3)I* + I*, so this minimum may be a high and short-lived one, whose energy is no guide to how strongly the face binds it."]}, "run_times": ["a search for a fragment's poses with the learned potential PET-MAD (91 atoms): 1,495 s on 16 vCPUs (Intel Xeon).", "relaxations with a learned potential, and not DFT (91 atoms): 20 s on one shared H100.", "rev-vdW-DF2 relaxation of a slab, 6 runs (84 to 91 atoms): 24 to 331 s each on 16 vCPUs (AMD EPYC, Intel Xeon).", "rev-vdW-DF2 single point on a slab, with a search for lower electronic states, 3 runs (84 to 91 atoms): 22 to 280 s each on 16 vCPUs (AMD EPYC).", "r²SCAN+rVV10 single point on a slab, with a search for lower electronic states, 2 runs (84 to 91 atoms): 85 to 122 s each on 16 vCPUs (AMD EPYC).", "optB88-vdW single point on a slab, with a search for lower electronic states, 2 runs (84 to 91 atoms): 35 to 52 s each on 16 vCPUs (AMD EPYC).", "RPBE single point on a slab, with a search for lower electronic states, 2 runs (84 to 91 atoms): 26 to 138 s each on 16 vCPUs (AMD EPYC, Intel Xeon).", "rev-vdW-DF2 force constants of an adsorbate by finite differences in the DFT code, 2 runs (91 atoms): 202 to 1,009 s each on 16 vCPUs (AMD EPYC, Intel Xeon)."]}